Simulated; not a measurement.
{"series": "H, at the dangling bond that H114 leaves in a stack of HfO₂/SiO₂ on Si(001), and in stacks of the same bonding, by the high-κ layer's share of Zr", "what_changes": "the high-κ layer's share of Zr", "about": "These values are gathered from the members' own records, and the series may have further members that aren't given here. A pair of members is compared in the methods that have both. The methods disagree on it if two put it in opposite orders, each by more than any stated margin, and it's otherwise too close to tell if one is within that margin. Signs are counted likewise. A percentage is null where the mean size is within the margin. Agreement between methods doesn't show that they're right.", "quantities": [{"quantity": "the binding energy against the free atoms or radicals, in eV, with the Fermi level at mid-gap in the material that each member names", "methods_and_checks": [{"for": ["0%: a dangling bond on Si, backed by two Si and one O, with Si"], "about": "Plane-wave PAW DFT, with waves that fade out about a cutoff of 510 eV and end at 561, the one k-point (¼, ¼, ¼) and 0.01 eV of Gaussian smearing. The meta-GGA r²SCAN and the screened hybrid HSE06 each relaxed all the atoms, at a fixed lattice. The learned potential PET-MAD proposed the forms. Each defect is in its lowest held charge, and a group such as OH is whole unless a note says otherwise. A layer's band edges are calculated apart, in the same functional on a k-mesh, and lined up by the potential at its inner atoms. They are the bulk material's, and lack a thin layer's confinement, though a monolayer's are those of the lone sheet. A crystal's have r²SCAN's shift from spin–orbit coupling, which nothing else has, and a glass's lie in the tails of its bands. Against 10 measured activation energies of H₂'s reaction with dangling bonds and of the H's loss, with zero-point terms, HSE06 was 0.35 eV off on average (16% of their size). That missed our marks, but beat predicting no change between like cases. The others' mean misses were: HISS 0.36 eV (17%), r²SCAN 0.39 eV (18%). At the Si and Ge of a channel, its barriers counted from H₂ in the gas were on average 0.33 eV too low (21%), and its energies to free an H atom 0.48 eV too high (18%). Some of the measured barriers count from H₂ dissolved in the oxide, which could move that first error by 0.1 eV (6%) either way. Those are all in Si, SiGe, SiC or SiO₂, and no other material's, passivant's or step's energy was checked. r²SCAN's anharmonic X–H stretches were on average 2.6% from 12 measured ones, some of them on free surfaces. That failed our check, as it did no better between like cases than predicting no change. Against 10 measured levels of dangling bonds at Si and SiC under SiO₂, HSE06 was 0.58 eV off on average (28% of the gap). That failed our check, as it did no better between like cases than predicting no change. On Si its +1/0 levels were on average 0.31 eV too low (28%), and its 0/−1 levels 0.13 eV too high (12%). On SiC those of a C adatom over a second-layer C, which may not be the measured centre, were 2.01 eV too high (62%). Against 46 measured levels of main-group defects in bulk crystals, placed in the middle of such stacks' channels, HSE06 gave a value for 43, and was 0.13 eV off on average (7% of the gap). That missed our marks, but beat predicting no change between like cases. Against 24 measured levels of transition metals placed likewise, HSE06 was 0.18 eV off on average (13% of the gap). That passed our check. Against 9 measured levels in insulators, which are less surely assigned, HSE06 gave a value for 7, and was 0.54 eV off on average (8% of the insulator's calculated gap), mostly too low. That missed our marks, but beat predicting no change between like cases. Against 36 measured valence offsets at insulators, HSE06 was 0.73 eV off on average (36% of their size), mostly too low. That missed our marks, but beat predicting no change between like cases. HSE06's isotropic hyperfine couplings were a median of 22% from 9 measured ones. That missed our marks, but beat predicting no change between like cases. For HfO₂/SiO₂ on Si(001), the HSE06 barrier for holes from Si into amorphous SiO₂, as a mean over its interfaces, is 0.61 eV (14%) under the median of 4 laboratories' measurements. For HfO₂/SiO₂ on Si(001), the HSE06 barrier for holes from amorphous HfO₂ into amorphous SiO₂, as a mean over its interfaces, is 0.54 eV (53%) under the median of 2 laboratories' measurements. For HfO₂/SiO₂ on Si(001), the HSE06 barrier for electrons from the valence edge of Si into amorphous SiO₂, as a mean over its interfaces, is 0.63 eV (15%) under the median of 2 laboratories' measurements. "}, {"for": ["48%: a dangling bond on Si, backed by two Si and one O, with Si"], "about": "Plane-wave PAW DFT, with waves that fade out about a cutoff of 510 eV and end at 561, the one k-point (¼, ¼, ¼) and 0.01 eV of Gaussian smearing. The meta-GGA r²SCAN and the screened hybrid HSE06 each relaxed all the atoms, at a fixed lattice. The learned potential PET-MAD proposed the forms. Each defect is in its lowest held charge, and a group such as OH is whole unless a note says otherwise. A layer's band edges are calculated apart, in the same functional on a k-mesh, and lined up by the potential at its inner atoms. They are the bulk material's, and lack a thin layer's confinement, though a monolayer's are those of the lone sheet. A crystal's have r²SCAN's shift from spin–orbit coupling, which nothing else has, and a glass's lie in the tails of its bands. Against 10 measured activation energies of H₂'s reaction with dangling bonds and of the H's loss, with zero-point terms, HSE06 was 0.35 eV off on average (16% of their size). That missed our marks, but beat predicting no change between like cases. The others' mean misses were: HISS 0.36 eV (17%), r²SCAN 0.39 eV (18%). At the Si and Ge of a channel, its barriers counted from H₂ in the gas were on average 0.33 eV too low (21%), and its energies to free an H atom 0.48 eV too high (18%). Some of the measured barriers count from H₂ dissolved in the oxide, which could move that first error by 0.1 eV (6%) either way. Those are all in Si, SiGe, SiC or SiO₂, and no other material's, passivant's or step's energy was checked. r²SCAN's anharmonic X–H stretches were on average 2.6% from 12 measured ones, some of them on free surfaces. That failed our check, as it did no better between like cases than predicting no change. Against 10 measured levels of dangling bonds at Si and SiC under SiO₂, HSE06 was 0.58 eV off on average (28% of the gap). That failed our check, as it did no better between like cases than predicting no change. On Si its +1/0 levels were on average 0.31 eV too low (28%), and its 0/−1 levels 0.13 eV too high (12%). On SiC those of a C adatom over a second-layer C, which may not be the measured centre, were 2.01 eV too high (62%). Against 46 measured levels of main-group defects in bulk crystals, placed in the middle of such stacks' channels, HSE06 gave a value for 43, and was 0.13 eV off on average (7% of the gap). That missed our marks, but beat predicting no change between like cases. Against 24 measured levels of transition metals placed likewise, HSE06 was 0.18 eV off on average (13% of the gap). That passed our check. Against 9 measured levels in insulators, which are less surely assigned, HSE06 gave a value for 7, and was 0.54 eV off on average (8% of the insulator's calculated gap), mostly too low. That missed our marks, but beat predicting no change between like cases. Against 36 measured valence offsets at insulators, HSE06 was 0.73 eV off on average (36% of their size), mostly too low. That missed our marks, but beat predicting no change between like cases. HSE06's isotropic hyperfine couplings were a median of 22% from 9 measured ones. That missed our marks, but beat predicting no change between like cases. For Hf₀.₅Zr₀.₅O₂/SiO₂ on Si(001), the HSE06 barrier for holes from Si into amorphous SiO₂, as a mean over its interfaces, is 0.60 eV (13%) under the median of 4 laboratories' measurements. For Hf₀.₅Zr₀.₅O₂/SiO₂ on Si(001), the HSE06 barrier for electrons from the valence edge of Si into amorphous SiO₂, as a mean over its interfaces, is 0.63 eV (15%) under the median of 2 laboratories' measurements. "}], "members": [{"member": "0%: a dangling bond on Si, backed by two Si and one O, with Si", "HSE06": 3.64, "HISS": 3.7, "r²SCAN": 3.65}, {"member": "48%: a dangling bond on Si, backed by two Si and one O, with Si", "HSE06": 3.64, "HISS": 3.7, "r²SCAN": 3.65}], "agreement": {"margin": 0.05, "all methods": {"on_each_member's_sign": {"agree": 2, "disagree": 0}, "on_each_pair's_order": {"agree": 0, "disagree": 0, "too_close_to_tell": 1}}, "HISS against HSE06": {"on_each_member's_sign": {"agree": 2, "disagree": 0}, "on_each_pair's_order": {"agree": 0, "disagree": 0, "too_close_to_tell": 1}, "mean_difference": 0.06, "mean_absolute_difference_as_percent_of_the_mean_size": 1.6, "mean_absolute_difference_in_changes_between_members_as_percent_of_their_mean_size": null}, "r²SCAN against HSE06": {"on_each_member's_sign": {"agree": 2, "disagree": 0}, "on_each_pair's_order": {"agree": 0, "disagree": 0, "too_close_to_tell": 1}, "mean_difference": 0.01, "mean_absolute_difference_as_percent_of_the_mean_size": 0.3, "mean_absolute_difference_in_changes_between_members_as_percent_of_their_mean_size": null}}}, {"quantity": "the energy that passivation takes up, in eV, with atoms exchanged with their elements and the Fermi level at mid-gap in the material that each member names", "methods_and_checks": [{"for": ["0%: a dangling bond on Si, backed by two Si and one O, with Si"], "about": "Plane-wave PAW DFT, with waves that fade out about a cutoff of 510 eV and end at 561, the one k-point (¼, ¼, ¼) and 0.01 eV of Gaussian smearing. The meta-GGA r²SCAN and the screened hybrid HSE06 each relaxed all the atoms, at a fixed lattice. The learned potential PET-MAD proposed the forms. Each defect is in its lowest held charge, and a group such as OH is whole unless a note says otherwise. A layer's band edges are calculated apart, in the same functional on a k-mesh, and lined up by the potential at its inner atoms. They are the bulk material's, and lack a thin layer's confinement, though a monolayer's are those of the lone sheet. A crystal's have r²SCAN's shift from spin–orbit coupling, which nothing else has, and a glass's lie in the tails of its bands. Against 10 measured activation energies of H₂'s reaction with dangling bonds and of the H's loss, with zero-point terms, HSE06 was 0.35 eV off on average (16% of their size). That missed our marks, but beat predicting no change between like cases. The others' mean misses were: HISS 0.36 eV (17%), r²SCAN 0.39 eV (18%). At the Si and Ge of a channel, its barriers counted from H₂ in the gas were on average 0.33 eV too low (21%), and its energies to free an H atom 0.48 eV too high (18%). Some of the measured barriers count from H₂ dissolved in the oxide, which could move that first error by 0.1 eV (6%) either way. Those are all in Si, SiGe, SiC or SiO₂, and no other material's, passivant's or step's energy was checked. r²SCAN's anharmonic X–H stretches were on average 2.6% from 12 measured ones, some of them on free surfaces. That failed our check, as it did no better between like cases than predicting no change. Against 10 measured levels of dangling bonds at Si and SiC under SiO₂, HSE06 was 0.58 eV off on average (28% of the gap). That failed our check, as it did no better between like cases than predicting no change. On Si its +1/0 levels were on average 0.31 eV too low (28%), and its 0/−1 levels 0.13 eV too high (12%). On SiC those of a C adatom over a second-layer C, which may not be the measured centre, were 2.01 eV too high (62%). Against 46 measured levels of main-group defects in bulk crystals, placed in the middle of such stacks' channels, HSE06 gave a value for 43, and was 0.13 eV off on average (7% of the gap). That missed our marks, but beat predicting no change between like cases. Against 24 measured levels of transition metals placed likewise, HSE06 was 0.18 eV off on average (13% of the gap). That passed our check. Against 9 measured levels in insulators, which are less surely assigned, HSE06 gave a value for 7, and was 0.54 eV off on average (8% of the insulator's calculated gap), mostly too low. That missed our marks, but beat predicting no change between like cases. Against 36 measured valence offsets at insulators, HSE06 was 0.73 eV off on average (36% of their size), mostly too low. That missed our marks, but beat predicting no change between like cases. HSE06's isotropic hyperfine couplings were a median of 22% from 9 measured ones. That missed our marks, but beat predicting no change between like cases. For HfO₂/SiO₂ on Si(001), the HSE06 barrier for holes from Si into amorphous SiO₂, as a mean over its interfaces, is 0.61 eV (14%) under the median of 4 laboratories' measurements. For HfO₂/SiO₂ on Si(001), the HSE06 barrier for holes from amorphous HfO₂ into amorphous SiO₂, as a mean over its interfaces, is 0.54 eV (53%) under the median of 2 laboratories' measurements. For HfO₂/SiO₂ on Si(001), the HSE06 barrier for electrons from the valence edge of Si into amorphous SiO₂, as a mean over its interfaces, is 0.63 eV (15%) under the median of 2 laboratories' measurements. "}, {"for": ["48%: a dangling bond on Si, backed by two Si and one O, with Si"], "about": "Plane-wave PAW DFT, with waves that fade out about a cutoff of 510 eV and end at 561, the one k-point (¼, ¼, ¼) and 0.01 eV of Gaussian smearing. The meta-GGA r²SCAN and the screened hybrid HSE06 each relaxed all the atoms, at a fixed lattice. The learned potential PET-MAD proposed the forms. Each defect is in its lowest held charge, and a group such as OH is whole unless a note says otherwise. A layer's band edges are calculated apart, in the same functional on a k-mesh, and lined up by the potential at its inner atoms. They are the bulk material's, and lack a thin layer's confinement, though a monolayer's are those of the lone sheet. A crystal's have r²SCAN's shift from spin–orbit coupling, which nothing else has, and a glass's lie in the tails of its bands. Against 10 measured activation energies of H₂'s reaction with dangling bonds and of the H's loss, with zero-point terms, HSE06 was 0.35 eV off on average (16% of their size). That missed our marks, but beat predicting no change between like cases. The others' mean misses were: HISS 0.36 eV (17%), r²SCAN 0.39 eV (18%). At the Si and Ge of a channel, its barriers counted from H₂ in the gas were on average 0.33 eV too low (21%), and its energies to free an H atom 0.48 eV too high (18%). Some of the measured barriers count from H₂ dissolved in the oxide, which could move that first error by 0.1 eV (6%) either way. Those are all in Si, SiGe, SiC or SiO₂, and no other material's, passivant's or step's energy was checked. r²SCAN's anharmonic X–H stretches were on average 2.6% from 12 measured ones, some of them on free surfaces. That failed our check, as it did no better between like cases than predicting no change. Against 10 measured levels of dangling bonds at Si and SiC under SiO₂, HSE06 was 0.58 eV off on average (28% of the gap). That failed our check, as it did no better between like cases than predicting no change. On Si its +1/0 levels were on average 0.31 eV too low (28%), and its 0/−1 levels 0.13 eV too high (12%). On SiC those of a C adatom over a second-layer C, which may not be the measured centre, were 2.01 eV too high (62%). Against 46 measured levels of main-group defects in bulk crystals, placed in the middle of such stacks' channels, HSE06 gave a value for 43, and was 0.13 eV off on average (7% of the gap). That missed our marks, but beat predicting no change between like cases. Against 24 measured levels of transition metals placed likewise, HSE06 was 0.18 eV off on average (13% of the gap). That passed our check. Against 9 measured levels in insulators, which are less surely assigned, HSE06 gave a value for 7, and was 0.54 eV off on average (8% of the insulator's calculated gap), mostly too low. That missed our marks, but beat predicting no change between like cases. Against 36 measured valence offsets at insulators, HSE06 was 0.73 eV off on average (36% of their size), mostly too low. That missed our marks, but beat predicting no change between like cases. HSE06's isotropic hyperfine couplings were a median of 22% from 9 measured ones. That missed our marks, but beat predicting no change between like cases. For Hf₀.₅Zr₀.₅O₂/SiO₂ on Si(001), the HSE06 barrier for holes from Si into amorphous SiO₂, as a mean over its interfaces, is 0.60 eV (13%) under the median of 4 laboratories' measurements. For Hf₀.₅Zr₀.₅O₂/SiO₂ on Si(001), the HSE06 barrier for electrons from the valence edge of Si into amorphous SiO₂, as a mean over its interfaces, is 0.63 eV (15%) under the median of 2 laboratories' measurements. "}], "members": [{"member": "0%: a dangling bond on Si, backed by two Si and one O, with Si", "HSE06": -1.37, "HISS": -1.44, "r²SCAN": -1.32}, {"member": "48%: a dangling bond on Si, backed by two Si and one O, with Si", "HSE06": -1.37, "HISS": -1.44, "r²SCAN": -1.32}], "agreement": {"margin": 0.05, "all methods": {"on_each_member's_sign": {"agree": 2, "disagree": 0}, "on_each_pair's_order": {"agree": 0, "disagree": 0, "too_close_to_tell": 1}}, "HISS against HSE06": {"on_each_member's_sign": {"agree": 2, "disagree": 0}, "on_each_pair's_order": {"agree": 0, "disagree": 0, "too_close_to_tell": 1}, "mean_difference": -0.07, "mean_absolute_difference_as_percent_of_the_mean_size": 5.1, "mean_absolute_difference_in_changes_between_members_as_percent_of_their_mean_size": null}, "r²SCAN against HSE06": {"on_each_member's_sign": {"agree": 2, "disagree": 0}, "on_each_pair's_order": {"agree": 0, "disagree": 0, "too_close_to_tell": 1}, "mean_difference": 0.05, "mean_absolute_difference_as_percent_of_the_mean_size": 3.6, "mean_absolute_difference_in_changes_between_members_as_percent_of_their_mean_size": null}}}]}